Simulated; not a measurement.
{"formula": "RbInNpCl6", "space_group": "P4_2nm", "property": "magnetic ground state among collinear orders", "method": {"name": "r²SCAN+U (U = 1 eV on Np)", "program": "dft", "known_error": "Our tests don't give its error for the magnetic order of a compound of Np or Pu, and it can choose the wrong order, or give one to a crystal that really has none."}, "notes": ["The moments are spins alone, and a site's is that within a sphere whose radius is about 0.4 of its atom's shortest bond.", "The values with spin–orbit coupling rest on a further run, with no atom moved and the spins started along c. All the others leave it out. A small change in an actinide's spin doesn't show that the coupling matters little.", "The moments on neptunium are the spins alone, without the orbital moment, which opposes the spin and is usually as large or larger. The real moments on neptunium, and their order, may be quite different, or they may vanish."], "caution": "Some of these results are doubtful; see the notes after them.", "values": {"magnetic_order": "ferromagnetic", "kind_of_order_is_decided_in_this_method": false, "net_moment_μB_per_formula_unit": 3.0, "magnetisation_T": 0.1, "site_moments_μB": {"Np": 2.89}, "with_spin_orbit": {"sizes_of_spin_moments_μB": {"Np": 2.74}, "net_spin_moment_μB_per_formula_unit": 2.87}, "without_it_on_the_same_k_points": {"sizes_of_spin_moments_μB": {"Np": 2.89}, "net_spin_moment_μB_per_formula_unit": 3.0}, "list_of_orders": [{"order": "spins opposed in half of the Np–Np pairs at 7.04 Å and half at 8.44 Å", "energy_meV_per_magnetic_atom": -0.2}, {"order": "spins opposed in all of the Np–Np pairs at 7.04 Å and half at 8.44 Å", "energy_meV_per_magnetic_atom": -0.2}, {"order": "spins opposed in all of the Np–Np pairs at 7.04 Å and all at 8.44 Å", "energy_meV_per_magnetic_atom": -0.2}, {"order": "spins opposed in all of the Np–Np pairs at 7.04 Å and none at 8.44 Å", "energy_meV_per_magnetic_atom": -0.2}, {"order": "parallel spins", "energy_meV_per_magnetic_atom": 0}]}, "structure": {"cell": {"a": 7.041, "c": 13.636}, "sites": [["Rb", "2a", 0, 0, 0], ["In", "2a", 0, 0, 0.3312], ["Np", "2a", 0, 0, 0.663], ["Cl", "4c", 0.1759, 0.1759, 0.5188], ["Cl", "4c", 0.1856, 0.1856, 0.7995], ["Cl", "4c", 0.2373, 0.2373, 0.1671]], "relaxed_in": "r²SCAN+U (U = 1 eV on Np)", "starting_structure": "a calculated one from the Alexandria database"}, "ground_state": {"method": "r²SCAN+U", "program": "dft", "energy_above_hull_meV_per_atom": 145}, "notes_on_the_results": {"notes": ["By their coarse meshes of k-points, the list's energies can be several meV off.", "The magnetic order is undecided, since the lowest states are too close to rank with confidence. One of them has opposed spins and no net moment, and the values are for another. The spins lie 7.0 Å or more apart and hardly couple, so they would be paramagnetic at all but the lowest temperatures.", "No state is clearly lower than this one, of those found from eight collinear starts. The list's distances and energies, per Np, are from rougher runs with fewer k-points, on the structure relaxed from parallel spins. With the two compared states relaxed and with the full k-points, the lowest of them lies 0.1 meV per Np below this state, which is too little to count. The gap depends on the order: in r²SCAN+U and on the same k-points, another state, with opposed spins and no net moment, has a gap that is 0.07 eV wider. The list leaves out further states, from −0.1 up.", "The electrons with a U may settle in several states, and this is the lowest that a search found in this cell. A run that starts from free atoms' orbitals, with high parallel spins, ends instead in another insulating state. That lies 55 meV per atom above the lowest state that a search of the orbitals finds, with both on a starting guess that a learned potential had relaxed and DFT hadn't."]}}